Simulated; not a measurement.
{"formula": "LiV(HPO4)(PO4)", "space_group": "P2_1", "property": "effective masses", "method": {"name": "r²SCAN+U without spin–orbit coupling or phonons, as the bare bands' conductivity masses, averaged over each edge's carriers at 300 K", "program": "The DFT code and BoltzTraP2 26.3.1"}, "notes": ["A carrier's mass is the harmonic mean over directions.", "The distance to the next band is the least at one k-point, among the states within 0.1 eV of the edge.", "A density-of-states mass is that of one band with both spins which would hold as many carriers.", "The moments are held in their order, which a real crystal may have lost at 300 K. Another order, even of nearly the same energy, can halve or double a heavy mass.", "These masses can depend strongly on the U, and with the same U two codes differed by a quarter in one of our tests. Real carriers in such a crystal may hop as small polarons, which are left out.", "Coordinates of k are in the reciprocal axes of the conventional cell.", "The remaining notes are on the crystal's structure and ground state.", "r²SCAN+U can choose the wrong magnetic order, or give one to a crystal that really has none.", "A U can give moments to a compound with one d electron that really has none, as it does the metal SrVO₃, and VO₂, whose ions really pair."], "caution": "Some of these results are doubtful; see the notes after them.", "values": {"electron_mass_mₑ": 4.1, "electron_masses_by_direction_mₑ": {"along b": 3.1, "at 7° from the normal to the bc plane": 3.6, "at 7° from c": 7.7}, "electron_density_of_states_mass_mₑ": 2.4, "effective_density_of_conduction_states_at_300_K_per_cm3": 9.2e+19, "conduction_bottom_at": "zone-boundary point k = (0.5, 0, −0.5)", "distance_to_the_next_conduction_band_of_its_spin_eV": 0.16, "distance_to_the_conduction_bottom_of_the_other_spin_eV": 0.84, "hole_mass_mₑ": 8.2, "hole_masses_by_direction_mₑ": {"at 13° from c": 6.6, "along b": 6.7, "at 13° from the normal to the bc plane": 16}, "hole_density_of_states_mass_mₑ": 5.5, "effective_density_of_valence_states_at_300_K_per_cm3": 3.3e+20, "valence_top_at": "zone-boundary point k = (0.5, 0, −0.5)", "distance_to_the_next_valence_band_of_its_spin_eV": 0.0, "distance_to_the_valence_top_of_the_other_spin_eV": 0.94}, "structure": {"cell": {"a": 4.817, "b": 7.884, "c": 7.365, "beta": 104.92}, "sites": [["Li", "2a", 0.1494, 0, 0.103], ["V", "2a", 0.2621, 0.6202, 0.2662], ["H", "2a", 0.2957, 0.6374, 0.7667], ["P", "2a", 0.116, 0.9653, 0.4841], ["P", "2a", 0.373, 0.2832, 0.0063], ["O", "2a", 0.0109, 0.5588, 0.6955], ["O", "2a", 0.0773, 0.452, 0.3805], ["O", "2a", 0.1098, 0.1788, 0.9005], ["O", "2a", 0.2123, 0.7882, 0.4425], ["O", "2a", 0.2718, 0.4547, 0.0598], ["O", "2a", 0.3912, 0.063, 0.6005], ["O", "2a", 0.4117, 0.8026, 0.1136], ["O", "2a", 0.495, 0.1773, 0.1863]], "relaxed_in": "r²SCAN+U (U = 1 eV on V)", "starting_structure": "a calculated one from the Alexandria database"}, "ground_state": {"method": "r²SCAN+U", "program": "dft", "energy_above_hull_meV_per_atom": 22, "magnetic_order": "ferromagnetic"}, "notes_on_the_results": {"notes": ["The gap of these bands, 1.14 eV, is well under HSE06's, 2.73, but HSE06 can overstate the gaps of such compounds, so either may be the nearer."], "on_the_method": {"known_error": "We have no test on magnets or on bands as narrow as its electrons' and holes', whose masses depend strongly on the functional and the U, and whose real carriers often hop as small polarons."}}, "run_times": {"this_property": ["r²SCAN+U single point with band energies, 6 runs (26 atoms, 144 k-points, spin-polarised): from 47 s (bands at 1 k-point) to 2.9 min (bands at 320 k-points) on 16 vCPUs, summing to 10 min.", "BoltzTraP2, band interpolation and Boltzmann transport (26 atoms, 6 bands, 489 irreducible k-points): 5 s on 4 vCPUs (AMD EPYC).", "Together these used 2.7 vCPU-hours."]}}